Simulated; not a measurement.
{"fragment": "SiI3", "formula": "SiI3", "face": "ScSi(010)", "about": "Part of a network of reactions for the thermal atomic layer deposition of ScSi on itself. The slab was cut from the crystal at rev-vdW-DF2's lattice (a = 3.975, b = 9.870, c = 3.658 Å), and is 7.6 Å thick, with its lowest 50% of atoms held and Sc and Si outermost. In rev-vdW-DF2 it had the lowest surface energy of 26 endings of 9 low-index faces that aren't polar, each in its smallest cell, at chemical potentials midway between those of the film's equilibria with its two neighbouring solids. In rev-vdW-DF2's tests of this slab with Cl, CO and an adatom, a finer k-mesh than the energies' moved an energy of adsorption by up to 0.01 eV (0.6%), a wider cell (where the site was the same) by 0.007 eV (0.3%), and more held layers by 0.02 eV (1.1%), where the percentages are of those energies' mean size. Its low work function can bring the program's warning of density in the vacuum, but 7.5 Å more vacuum moved the energies of HN(CH₃)₂, CH₃ and Br by at most 0.001 eV (0.1% of their binding).", "method": "Plane-wave PAW DFT. rev-vdW-DF2 made the structures and vibrations, from starts that learned potentials proposed, and r²SCAN+rVV10, optB88-vdW and RPBE are single points on those structures. optB88-vdW is close kin to rev-vdW-DF2, so their agreement shows little, and RPBE has no dispersion, so it binds large fragments too weakly. A star marks what is adsorbed. Each fragment is alone in its cell on a clean face, where a film that grows is crowded and rough. Energies are electronic, with no zero-point energy unless they say so. The slab is Sc32Si32, with its lowest 32 atoms held, in a cell of 1.16 nm² by 25 Å, with a dipole correction. Its k-mesh is 2×2 shifted for structures and 3×3 for energies, which are extrapolated from a Gaussian smearing of 0.2 eV. Each energy had a search for lower electronic states. rev-vdW-DF2's also tested for a magnet, and the other methods have spin only where it found one. Free molecules and solids were relaxed in rev-vdW-DF2 too, in cells and meshes of their own, and each method has one cutoff for them and the slab. Atoms count as bonded within 1.22 times the sum of their covalent radii plus 0.1 Å, and hollows of different stacking aren't told apart. Wavenumbers are with the slab held still, so by the reduced mass the stretch of a bond to one of its atoms is too low, by up to about half where that atom is much the lighter.", "search": "The learned potential PET-MAD relaxed 112 starts, which were made by docking it at random sites. It then tried 64 changes to the lowest. Another learned potential relaxed 144 more starts. DFT relaxed 5 of the proposed structures.", "known_errors": ["Against 9 binding energies of H, O and small molecules on Ru, Rh and Ir, derived from measurements, the mean absolute error was 0.33 eV (29% of the mean size) in rev-vdW-DF2, 0.49 (43%) in r²SCAN+rVV10, 0.33 (29%) in optB88-vdW and 0.29 (25%) in RPBE. In rev-vdW-DF2, all of them were too strong. RPBE's error is mostly that of NH₃ and two alkanes, which it binds too weakly or not at all. In rev-vdW-DF2, 7 differences between them of over 0.2 eV (0.61 on average) were 25% off, and 100% had the right sign. So rev-vdW-DF2 missed our pass mark (0.2 eV and 25%, with differences under 50% off and 85% right in sign). Trends between faces are barely tested. No measured case had a halogen, a precursor or a large ligand, or was on Mo or a compound.", "A random 75 early fragments were searched again, about three times as hard and from another seed. In rev-vdW-DF2 that found a state over 0.1 eV lower (3% of a mean formation energy) in 6 of them, by at most 0.8 eV. The larger ones among them had had about 50 to 65 starts on PET-MAD, where later ones have 112."], "first_starts_that_became_something_else_on_PET-MAD": {"3 I* + Si*": 107}, "formation_energy_eV": {"reaction": "3 HI(g) + SiH4(g) → SiI3* + 3.5 H2(g)", "rev-vdW-DF2": -5.04, "r²SCAN+rVV10": -5.09, "optB88-vdW": -5.22, "RPBE": -3.76, "range": "1.46 eV, 31% of their mean size (0.18 eV without RPBE)", "signs": "agree"}, "in_rev-vdW-DF2": {"bonded": "I to 2 Sc; Si to 1 Sc; I to 1 Sc", "bonds_to_the_slab_Å": {"I1–Sc(s)": [3.04, 3.11], "Si2–Sc(s)": [2.69], "I4–Sc(s)": [2.91]}, "own_bonds_Å": {"I1–Si2": 2.78, "Si2–I3": 2.57, "Si2–I4": 2.81}, "bader_charge_e": -1.11, "bader_charges_e": {"I1": -0.52, "Si2": 0.39, "I3": -0.47, "I4": -0.52}, "work_function_eV": {"clean": 2.93, "with_it": 4.14}, "d_band_centre_of_the_bonded_atoms_when_clean_eV": 1.38, "largest_move_of_a_slab_atom_Å": 0.13, "wavenumbers_cm-1": "13 20 28 30 50 66 75 82 88 137 203 277", "poses_and_their_eV_above_it_on_the_structures_mesh": [["I to 2 Sc; Si to 1 Sc; I to 1 Sc", 0.0], ["I to 2 Sc; I to 1 Sc (×2)", 0.14], ["I to 1 Sc (×2); I to 2 Sc", 0.23]], "structure_Å": "I1 0.00 0.00 2.60; Si2 2.50 -1.17 2.24; I3 3.57 -0.30 4.42; I4 1.50 -3.67 3.02; Sc(s) -1.33 -1.27 0.09; Sc(s) 1.07 1.33 0.09; Sc(s) 4.01 -1.30 0.03; Sc(s) 1.56 -3.99 0.12"}, "doubts": ["Some of these results are doubtful; see the notes after them."], "notes_on_the_results": {"doubts": ["In DFT 1 of its 5 starts didn't stay whole, and the lowest of those became 3 I* + Si*, so this minimum may be a high and short-lived one, whose energy is no guide to how strongly the face binds it."]}, "run_times": ["a search for a fragment's poses with the learned potential PET-MAD (68 atoms): 555 s on 16 vCPUs (Intel Xeon).", "relaxations with a learned potential, and not DFT (68 atoms): 21 s on one shared H100.", "rev-vdW-DF2 relaxation of a slab, 6 runs (64 to 68 atoms): 45 to 244 s each on 16 vCPUs (AMD EPYC, Intel Xeon).", "rev-vdW-DF2 single point on a slab, with a search for lower electronic states, 3 runs (64 to 68 atoms): 26 to 242 s each on 16 vCPUs (AMD EPYC, Intel Xeon).", "r²SCAN+rVV10 single point on a slab, with a search for lower electronic states, 2 runs (64 to 68 atoms): 87 to 99 s each on 16 vCPUs (AMD EPYC).", "optB88-vdW single point on a slab, with a search for lower electronic states, 2 runs (64 to 68 atoms): 34 to 43 s each on 16 vCPUs (AMD EPYC).", "RPBE single point on a slab, with a search for lower electronic states, 2 runs (64 to 68 atoms): 33 to 48 s each on 16 vCPUs (AMD EPYC, Intel Xeon).", "rev-vdW-DF2 force constants of an adsorbate by finite differences in the DFT code (68 atoms): 460 s on 16 vCPUs (Intel Xeon)."]}